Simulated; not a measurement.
{"property": "capture of carriers at a defect's level", "host": "quartz-type GeO₂", "formula": "GeO2", "space_group": "P3_121", "defect": "an interstitial H", "symbol": "H_i", "level": "(0/-1)", "series": ["Capture at the levels of H_i in quartz-type GeO₂", "Capture at the (0/-1) level of H_i in quartz-type GeO₂, alone and with a neighbouring defect", "Capture at the (0/-1) level of interstitials in quartz-type GeO₂", "Capture at the (0/-1) level of interstitial H, in several hosts"], "method": "Every value is calculated by DFT, and not measured, in our plane-wave PAW DFT code. Each is under its method's name: the screened hybrid HSE06; DD-r²SCAN, which is r²SCAN with a share of 1/ε∞ = 0.339 of unscreened exact exchange; the middle-range hybrid HISS; or plain r²SCAN, whose gap is too narrow. The cell has 126 sites, on r²SCAN's lattice, with one mean-value k-point and smooth cutoffs centred on 510 eV (HSE06 and HISS) and 540 eV (DD-r²SCAN and r²SCAN). Each charge's start came from a search of many sites, shapes and spins in r²SCAN and HSE06, on an earlier build. HSE06 relaxed those starts. To find two states that a downhill path joins, one charge's structure is then given the other charge and relaxed. Each method relaxed both states at those spins, and followed each along the line through the minima, with closed shells kept unpolarised. Lower electronic states were searched for at both minima's structures, and not at the other points. The points take a looser SCF tolerance than the default, which moved a test's energy by under 0.2 meV. Where the carrier leaves its orbital on the defect, the difference of the two curves is extended as a straight line. Levels have Kumagai and Oba's correction (Phys. Rev. B 89, 195205), and count from that method's own band edges. The ions beyond the cell are added, as a second vibration that a point charge displaces, to the relaxation energies, Huang–Rhys factors, light, barriers and cross-sections. Cross-sections follow Alkauskas, Yan and Van de Walle (Phys. Rev. B 90, 075202), on each method's anharmonic curves. All take HSE06's electron–phonon coupling with the bands within 26 meV of the edge, uncorrected for the cell's charge, and a point charge's Sommerfeld factor at HSE06's harmonic mean mass. That analysis is by our own code. There is no spin–orbit coupling, dispersion term, vibrational entropy or narrowing of the gap by vibrations.", "lab_check": {"result": "This kind missed most of the marks that were set before it was compared with measurements. Only its levels passed. The figures are HSE06's, mostly for Si, Ge and GaN, and no gate oxide or silicon nitride was checked.", "levels": "Passed in HSE06 and DD-r²SCAN, and missed in the other two. 55 of 57 were found, and missed by 0.13 eV on average (10% of the gap), and by up to 0.67. DD-r²SCAN's missed by 0.13, HISS's by 0.18 and r²SCAN's by 0.28. Differences within a host missed by 0.14 eV, which is 90% of their mean size, though those over 0.2 eV had the right sign in 93% of pairs. The only three in oxides (Ga₂O₃ and ZnO) were all about 0.4 eV too shallow (34 to 71% of their depth). HSE06's gaps of GaN and AlN are 8% too narrow, and the other hybrids' 5 to 16% too wide. Oxides' gaps may be further off.", "relaxation_energies": "Missed. 20 were too large by 0.17 eV on average (53% of the measured mean), as an offset and not a factor, and the other hybrids' were larger still. In GaN about 0.07 eV of that comes from how the measured ones are defined. Changes within a host were good to 28%, and those over 0.1 eV had the right sign in 96% of pairs. Ten phonon energies were 37% too low, largely as they leave out the ions beyond the cell.", "light": "Missed. All 16 energies were too low, by 0.45 eV on average (17%; DD-r²SCAN's missed by 12% and HISS's by 11%) and by up to 1.3 in ZnO, though changes over 0.2 eV within a host all had the right sign. Ten widths in GaN were within 11% on average, but their order was unreliable.", "cross_sections": "Missed badly. 30 of 44 got a value. The 16 that release under three times their relaxation energy were off by a median factor of 10, and by up to 10⁵. The other 14 were off by a median factor of about 6,000, and by up to 10¹⁰ or more, nearly all too low, as were all 7 at attractive centres.", "barriers": "Missed. The cross-sections' own had a value for only 11, which missed by 0.02 eV on average, or as much as their size. Of the 16 classical barriers on the curves, 8 were under 0.1 eV, and the rest were 0.12 to 2.3 eV. So a high barrier or a small cross-section here doesn't show that the real capture is slow."}, "known_error": "A random sample, of 69 levels of 25 defects, was repeated in HSE06 in a cell about twice as large, at one k-point. In gaps over 2 eV the levels moved by 0.3% of the gap on average, the relaxation energies by 1.5% of their mean and the barriers by 5% of theirs. In narrower gaps those were 1.3%, 7% and 27%, the last mostly in a few cases. Cross-sections typically moved under twofold, but at worst by over 10⁵ (in Ge). By the later, fuller set of those repeats, about one in nine distances between the minima, and one in seven Huang–Rhys factors, moved by 10% or more. Searching 26 crossings in all coordinates changed their barriers by about 20% of their mean, and lowered 5 by over 0.1 eV. In a small cell, VASP's HSE06 repeated 172 sums of the two relaxation energies to 0.3% of their mean in the wider gaps, and to 0.5% in the narrower. In one more it ended in another electronic state, and was 55% higher. A barrier that rests on an extended curve is rough. Searching 61 defects again, with three times the random moves, found a lower state at 7 of their 183 stable charges (4%).", "definitions": "Q is the mass-weighted distance along the straight line from the higher charge's minimum (x = 0) to the lower's (x = 1). A charge's relaxation energy is its energy at the other's structure above its own minimum. Its phonon energy is from the cell's curvature along Q about that minimum, and its Huang–Rhys factor counts the phonons in its relaxation. A barrier on the curves is the least classical energy at which the two states meet, with the carrier at its band's edge. Tunnelling or a crossing off the line can make a real activation energy far lower, and a repulsive centre's field adds to it. Marcus's is (released − λ)²/4λ, for the mean relaxation energy λ, where the two are within twofold. A capture is inverted if it releases more than the final charge's relaxation energy. Light's energies are vertical ones, between the level and that band's edge. They're given where they lie in the gap and both charges keep the carrier on the defect, and don't show that it glows. A width is at half height, for a Gaussian. It takes one vibration along the line for all those in the cell, and so is narrower than they would give wherever soft and stiff ones both take part. A cross-section is for direct capture by many phonons alone, into one final structure, and is the coefficient over √(3kT/m), with the density-of-states mass. It leaves out capture through excited or hydrogen-like states, other vibrations, Auger capture and light, so a real one can be far larger. The carrier is taken to be in its band, though many oxides trap holes by themselves. A host's atom between the sites, with an empty site beside it, has sometimes just swung aside by about 1 Å, with its bonds whole. A small v is a vacancy.", "notes_with_values_in_HSE06_unless_they_name_another_method": ["Some of these results are doubtful; see the notes after them."], "band_gap_eV": {"HSE06": 5.58, "DD-r²SCAN": 7.82, "HISS": 6.91, "r²SCAN": 4.22}, "level_above_valence_band_eV": {"HSE06": 4.44, "DD-r²SCAN": 5.81, "HISS": 5.22, "r²SCAN": 3.51}, "distance_between_the_minima_u½Å": {"HSE06": 9.29, "DD-r²SCAN": 9.68, "HISS": 9.66, "r²SCAN": 9.28}, "longest_move_of_an_atom_Å": {"HSE06": 0.88, "DD-r²SCAN": 0.91, "HISS": 0.9, "r²SCAN": 0.86}, "part_of_each_relaxation_energy_from_ions_beyond_the_cell_eV": 0.29, "states": [{"charge": 0, "net_spin_μB": 1, "structure_in_HSE06": "One H lies between the sites, with 1 O at 0.98 Å. Of the host's other atoms, these have drawn apart: Ge–O from 1.75 to 2.35 Å.", "relaxation_energy_eV": {"HSE06": 2.62, "DD-r²SCAN": 2.98, "HISS": 2.97, "r²SCAN": 2.39}, "phonon_energy_meV": {"HSE06": 17, "DD-r²SCAN": 18, "HISS": 18, "r²SCAN": 17}, "Huang_Rhys_factor": {"HSE06": 140.0, "DD-r²SCAN": 150.0, "HISS": 150.0, "r²SCAN": 130.0}}, {"charge": -1, "net_spin_μB": 0, "structure_in_HSE06": "One O lies between the sites, with 1 H at 0.97 Å, 2 Ge at 1.99 to 2.08 Å and 1 O at 2.44 Å. One H lies between the sites, with 1 O at 0.97 Å. A 2-fold site of O is empty, 1.38 Å from the O and 1.86 Å from the H. Those two atoms are 0.97 Å apart. Of the host's other atoms, these have drawn together: Ge–Ge from 3.16 to 2.49 Å.", "relaxation_is_a_rough_one_from_an_extended_curve_in": "r²SCAN", "relaxation_energy_eV": {"HSE06": 1.72, "DD-r²SCAN": 2.0, "HISS": 2.03, "r²SCAN": 1.48}, "phonon_energy_meV": {"HSE06": 25, "DD-r²SCAN": 26, "HISS": 26, "r²SCAN": 25}, "Huang_Rhys_factor": {"HSE06": 59.0, "DD-r²SCAN": 69.0, "HISS": 70.0, "r²SCAN": 51.0}}], "electron_capture": {"reaction": "H_i(0) + e⁻ → H_i(-1)", "centre": "neutral", "energy_released_eV": {"HSE06": 1.15, "DD-r²SCAN": 2.02, "HISS": 1.69, "r²SCAN": 0.71}, "barrier_on_the_curves_eV": {"DD-r²SCAN": 0.0, "HISS": 0.05}, "Marcus's_barrier_eV": {"HSE06": 0.12, "DD-r²SCAN": 0.02, "HISS": 0.07, "r²SCAN": 0.2}, "absorbed_light_that_frees_the_carrier_eV": {"HSE06": 3.77, "DD-r²SCAN": 4.99, "HISS": 4.66, "r²SCAN": 3.1}, "doubts_on_the_cross_section": "A value over 1.0e-13 cm² passes what s-wave scattering allows at 300 K, so it only shows that the capture is very fast.", "direct_multiphonon_cross_section_at_300_K_cm²": {"HSE06": 3.5e-15, "DD-r²SCAN": 7e-13, "HISS": 1.6e-13, "r²SCAN": 1.2e-17}, "its_range_among_the_hybrids_in_decades": 2.3, "in_HSE06": {"coupling_eV_per_u½Å": 0.065, "coupling_taken_at": "H_i(-1)", "Sommerfeld_factor_at_300_K": 1.0, "coefficient_at_300_K_cm³_per_s": 6.3e-08, "cross_section_cm²": {"150 K": 2.3e-16, "450 K": 1e-14}, "its_activation_energy_near_300_K_eV": 0.08}}, "hole_capture": {"reaction": "H_i(-1) + h⁺ → H_i(0)", "centre": "attractive", "energy_released_eV": {"HSE06": 4.44, "DD-r²SCAN": 5.81, "HISS": 5.22, "r²SCAN": 3.51}, "barrier_rests_on_an_extended_curve_in": "HSE06 and r²SCAN", "barrier_on_the_curves_eV": {"DD-r²SCAN": "not found, as too few points count"}, "Marcus's_barrier_eV": {"HSE06": 0.59, "DD-r²SCAN": 1.11, "HISS": 0.74, "r²SCAN": 0.32}, "emitted_light_eV": {"HSE06": 1.81, "DD-r²SCAN": 2.83, "HISS": 2.25, "r²SCAN": 1.12}, "its_width_at_0_K_eV": {"HSE06": 0.52, "DD-r²SCAN": 0.55, "HISS": 0.54, "r²SCAN": 0.48}, "absorbed_light_that_frees_the_carrier_eV": {"DD-r²SCAN": 7.8}, "doubts_on_the_cross_section": "With the coupling at H_i(-1) instead, HSE06 gives 3.5e-22 cm². An attractive centre often captures much faster through its hydrogen-like states.", "direct_multiphonon_cross_section_at_300_K_cm²": {"HSE06": 1.3e-19, "HISS": 1.7e-22, "r²SCAN": 3.3e-15}, "its_range_among_the_hybrids_in_decades": 2.9, "in_HSE06": {"coupling_eV_per_u½Å": 0.019, "coupling_taken_at": "H_i(0)", "Sommerfeld_factor_at_300_K": 57.0, "coefficient_at_300_K_cm³_per_s": 4.8e-13, "cross_section_cm²": {"150 K": 2.9e-20, "450 K": 7.7e-19}, "its_activation_energy_near_300_K_eV": 0.09}}, "agreement_between_methods": {"the_level_lies": {"in the gap's upper half": "HSE06, DD-r²SCAN, HISS and r²SCAN"}, "the_lower_barrier_on_the_curves_is": {"the electron's": "HSE06, HISS and r²SCAN"}, "the_electron's_capture_is": {"not inverted": "HSE06, HISS and r²SCAN", "inverted": "DD-r²SCAN"}, "the_hole's_capture_is": {"inverted": "HSE06, DD-r²SCAN, HISS and r²SCAN"}, "range_of_λ_among_the_hybrids_as_percent_of_its_mean": 14}, "atoms_in_HSE06": {"orbital_that_takes_the_carrier": "By Löwdin's projections at x = 0.5 and one k-point, which can make like atoms differ, it has 40% on Ge2 (mostly s), 13% on O1 (mostly p), 10% on O6 (mostly p), 8% on Ge1 (mostly p) and 5% on O5 (mostly p), and 3% on the half of the atoms that is furthest from the defect.", "bonds_and_near_distances_that_change_most_Å_from_0_to_-1": ["Ge3–O1 3.158 → 2.076", "Ge1–Ge2 3.333 → 2.488", "Ge1–O1 1.771 → 1.989", "Ge1–O4 1.743 → 1.834", "Ge1–O3 1.727 → 1.802", "Ge3–O7 1.740 → 1.815"], "columns": "atom | place at x = 0, in Å from the defect's middle | move to x = 1, in Å | moments at x = 0 and 1, in μB | Bader charges likewise", "nearest_atoms": ["H1 | 0.00 0.00 0.00 | 0.29 -0.33 -0.40 | 0.01 0.00 | 0.64 0.60", "O1 | 0.07 0.90 -0.37 | 0.38 -0.49 -0.63 | 0.12 0.00 | -1.26 -1.29", "O2 | 0.10 -1.78 0.51 | 0.07 -0.14 0.00 | 0.00 0.00 | -1.31 -1.32", "Ge1 | -1.52 1.56 -0.79 | 0.46 0.08 0.19 | 0.03 0.00 | 2.58 2.18", "O3 | -2.36 0.12 -1.25 | 0.20 0.15 0.21 | 0.00 0.00 | -1.31 -1.30", "Ge2 | 1.03 2.37 1.20 | -0.28 -0.12 -0.21 | 0.46 0.00 | 1.98 1.81", "O4 | -2.25 2.33 0.59 | 0.05 0.07 0.02 | 0.01 0.00 | -1.29 -1.30", "Ge3 | 1.99 -0.21 -2.62 | -0.23 0.02 0.13 | 0.00 0.00 | 2.60 2.62", "O5 | 2.73 2.42 0.67 | -0.27 -0.06 -0.15 | 0.09 0.00 | -1.29 -1.30", "O6 | 0.77 3.94 2.01 | -0.20 -0.14 -0.19 | 0.14 0.00 | -1.27 -1.30", "O7 | 3.03 -0.61 -3.96 | -0.23 0.02 0.03 | 0.00 0.00 | -1.30 -1.30"]}, "curves_in_HSE06": {"columns": "x | Q in u½Å | the cell's energy in eV above its own minimum, of H_i(0) | of H_i(-1). Brackets mark a point that the curve leaves out, as one charge's electrons are changing their state there or before it, and a dash one that wasn't obtained.", "points": ["-0.82 | -7.62 | 2.606 | (4.244)", "-0.62 | -5.74 | 1.415 | (3.083)", "-0.42 | -3.91 | 0.622 | (2.291)", "-0.22 | -2.06 | 0.163 | (1.774)", "0.00 | 0.00 | 0.000 | 1.423", "0.12 | 1.16 | 0.045 | 1.272", "0.25 | 2.32 | 0.173 | 1.117", "0.38 | 3.48 | 0.371 | 0.935", "0.50 | 4.65 | 0.631 | 0.721", "0.62 | 5.81 | 0.950 | 0.487", "0.75 | 6.97 | 1.330 | 0.259", "0.88 | 8.13 | 1.783 | 0.078", "1.00 | 9.29 | 2.330 | 0.000", "1.18 | 10.93 | 3.338 | 0.248", "1.26 | 11.73 | (3.983) | 0.645", "1.36 | 12.65 | – | 1.463", "1.45 | 13.46 | – | 2.676"]}, "host_crystal": {"primitive_cell_Å": ["4.9873 0.0000 0.0000", "-2.4936 4.3191 0.0000", "0.0000 0.0000 5.6746"], "supercell_matrix": [[0, 1, -2], [2, -1, 0], [-3, -2, 0]], "nearest_image_Å": 12.4, "means_over_directions_in_r²SCAN": {"optical_permittivity": 2.95, "static_permittivity": 5.92, "mean_longitudinal_optical_phonon_meV": 88}, "masses_of_one_band_and_valley_in_HSE06": {"electron": {"density_of_states": 0.41, "harmonic_mean": 0.41}, "hole": {"density_of_states": 10.0, "harmonic_mean": 4.3}}}, "notes_on_the_results": {"notes_with_values_in_HSE06_unless_they_name_another_method": ["H_i(0) is never the lowest charge (a negative U), by at least 0.37 eV: +1 and -1 are equal at 4.82 eV from the valence band's edge.", "In HSE06, DD-r²SCAN, HISS and r²SCAN an atom moves by over 0.6 Å, so one straight vibration describes the change only roughly."]}, "run_times": ["HSE06 relaxation and search for lower electronic states in our DFT code, 3 runs (127 atoms): 22 to 27 s each on one H100.", "HSE06 in our DFT code: both charges' relaxations, the points of both curves, and the searches for lower electronic states (127 atoms): 160 s on one H100.", "HSE06 relaxation of the perfect supercell, and band edges in the primitive cell, in our DFT code (126 atoms): 12 s on one H100.", "HSE06 electron–phonon couplings with the band edges in our DFT code (127 atoms): 107 s on one H100.", "DD-r²SCAN in our DFT code: both charges' relaxations, the points of both curves, and the searches for lower electronic states (127 atoms): 233 s on one H100.", "DD-r²SCAN relaxation of the perfect supercell, and band edges in the primitive cell, in our DFT code (126 atoms): 15 s on one H100.", "HISS in our DFT code: both charges' relaxations, the points of both curves, and the searches for lower electronic states (127 atoms): 222 s on one H100.", "HISS relaxation of the perfect supercell, and band edges in the primitive cell, in our DFT code (126 atoms): 29 s on one H100.", "r²SCAN in our DFT code: both charges' relaxations, the points of both curves, and the searches for lower electronic states (127 atoms): 784 s on 32 vCPUs (AMD EPYC 9755).", "r²SCAN relaxation of the perfect supercell, and band edges in the primitive cell, in our DFT code (126 atoms): 13 s on 32 vCPUs (AMD EPYC)."]}